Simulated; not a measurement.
{"formula": "La2YSb3", "space_group": "Immm", "property": "optical response and colour of a metal", "method": {"name": "r²SCAN+rVV10", "program": "dft", "known_error": "In our tests on 21 metals, its reflectance near 633 nm missed the measured one by 4 percentage points in the median, but by 19 to 28 in copper, TiN and AuAl₂, and in an earlier test by 38 in VN."}, "notes": ["The spectrum is that of independent particles, without local fields or spin–orbit coupling. The free electrons' damping isn't calculated, but taken as 0.1 eV. The transitions between bands are smeared by 0.1 eV, and their lifetimes, which would smooth peaks and dips, are left out.", "A reflectance is a flat surface's at normal incidence, and the colour is that of its mirror reflection in daylight. They and ε are means over polarisations. The film is free-standing and has that mean ε, and the sunlight is AM1.5G. The sphere is far smaller than the wavelength, and a value for a range is a mean over photon energy. The dip is the lowest clear local minimum from 390 to 750 nm, and its place is only rough.", "r²SCAN+rVV10 misplaces the f levels of La, so the transitions from or to them are unreliable."], "caution": "Some of these results are doubtful; see the notes after them.", "structure": {"cell": {"a": 4.535, "b": 6.434, "c": 13.597}, "sites": [["La", "4i", 0, 0, 0.3319], ["Y", "2a", 0, 0, 0], ["Sb", "2d", 0.5, 0, 0.5], ["Sb", "4j", 0.5, 0, 0.1595]], "relaxed_in": "r²SCAN+rVV10", "starting_structure": "a calculated one from the Alexandria database"}, "values": {"unscreened_plasma_energy_of_free_electrons_eV": null, "polarisation_of_plasmon_and_onset": "none, as they are those of the mean ε", "lowest_plasmon_eV": null, "interband_onset_eV": null, "reflectance_percent": {"450 nm": 38, "550 nm": 38, "633 nm": 37, "650 nm": 37}, "permittivity_at_633_nm": {"ε1": 9.3, "ε2": 9.9}, "dip_in_reflectance": {"wavelength_nm": 660, "reflectance_percent": 37}, "interband_ε2": {"0.5 eV": 2.2, "0.75 eV": 9.6, "1 eV": 12, "1.25 eV": 13, "1.5 eV": 12, "2 eV": 10, "3 eV": 11, "5 eV": 10}, "colour_CIELAB": {"L*": 68, "a*": 0, "b*": 0, "C*": 1}, "sunlight_absorbed_by_an_opaque_piece_percent": 61, "daylight_through_a_10_nm_film_percent": 37, "width_of_hyperbolic_range_eV": 0.0, "absorption_of_a_small_sphere_in_water_um2_per_um3": {"400 to 700 nm": 12, "700 to 1350 nm": 4.9}, "mean_interband_ε2_from_800_to_2500_nm": 11}, "ground_state": {"method": "r²SCAN+rVV10", "program": "dft", "energy_above_hull_meV_per_atom": 16, "magnetic_order": "none"}, "notes_on_the_results": {"notes": ["In this method it is a semimetal, whose few free carriers depend on how the Fermi level is smeared. Their plasma energy comes out about 1.4 eV, which is too rough to count as a value, and the plasmon gets none either.", "Up to 8 eV, the mean ε₂ of the transitions between bands has local peaks of 13 at 1.3 eV, 12 at 3.7 eV, 10 at 5.0 eV and 6.6 at 6.8 eV. It is already over 1 at 0.3 eV, the lowest energy that is looked at, so no onset is given.", "The absorption of a small sphere of it in water has no strong, clear peak between 0.5 and 5 eV, but rises to 46 μm² per μm³ by 5 eV. The sphere's plasmon needs ε₁ near −3.5 and a small ε₂.", "From 5.06 eV to 5.33 eV, ε₁ is negative for one polarisation and positive for another. But to count as hyperbolic it has to be larger in size than ε₂ in both, and no such range is 0.05 eV wide. Within that stretch it comes nearest at 5.20 eV, where ε is 0.06 + 9.0i along a, −0.78 + 9.9i along b and 0.41 + 9.1i along c.", "The remaining notes are on the crystal's structure and ground state.", "Another structure of this formula, one from OQMD in space group P-3m1, lies 9 meV per atom below the crystal."]}, "run_times": {"this_property": ["r²SCAN+rVV10 single point with independent-particle optics (6 atoms, 320 k-points, 160-point k-mesh for the optics, 123 bands, k·p interpolation between the k-points): 75 s on 4 vCPUs (AMD EPYC)."]}}